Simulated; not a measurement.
{"series": "Ru–C pairs in conductors", "what_changes": "the host", "about": "These values are gathered from the members' own records, and the series may have further members that aren't given here. A pair of members is compared in the methods that have both. The methods disagree on it if two put it in opposite orders, each by more than any stated margin, and it's otherwise too close to tell if one is within that margin. Signs are counted likewise. A percentage is null where the mean size is within the margin. Agreement between methods doesn't show that they're right.", "quantities": [{"quantity": "the greatest binding energy among the forms calculated, positive where the two attract, in eV", "methods_and_checks": ["Plane-wave PAW DFT in VASP 6.6.1, at 0 K and with no zero-point energy, in one periodic supercell of the ideal crystal. The learned potential PET-MAD proposed starts, and r²SCAN relaxed them. PBEsol and RPBE are single points on those structures, scaled to each one's own volume, and might themselves prefer others. All three share r²SCAN's corrections for a denser k-mesh and for elastic images. Against five measured pairs of substitutional metals in Cu and Ag, r²SCAN's mean error is 0.03 eV (29%), and it missed our mark on their differences, so close members may be out of order. It binds six measured pairs with interstitial guests in Nb and Ta 8 to 80% too weakly, which met our mark for two interstitials, and missed it for an interstitial with a substitutional guest. Compounds haven't been checked. In three tests in Al and Cu, a larger cell moved r²SCAN's values by 0.001 to 0.08 eV (2 to 60%)."], "members": [{"member": "Cu, with Ru (in place of Cu) and C (between the sites)", "note": "r²SCAN's are 1.84 Å apart. Its own record lists doubts.", "r²SCAN": 1.031, "PBEsol": 1.007, "RPBE": 1.059}, {"member": "CuAl₂, with Ru (in place of Cu) and C (between the sites)", "note": "r²SCAN's are 2.39 Å apart. Its own record lists doubts.", "r²SCAN": 0.21, "PBEsol": 0.228, "RPBE": 0.127}, {"member": "Mo, with Ru (in place of Mo) and C (between the sites)", "note": "r²SCAN's are 1.92 Å apart. Its own record lists doubts.", "r²SCAN": 0.482, "PBEsol": 0.477, "RPBE": 0.422}], "agreement": {"margin": 0.02, "all methods": {"on_each_member's_sign": {"agree": 3, "disagree": 0}, "on_each_pair's_order": {"agree": 3, "disagree": 0}}, "PBEsol against r²SCAN": {"on_each_member's_sign": {"agree": 3, "disagree": 0}, "on_each_pair's_order": {"agree": 3, "disagree": 0}, "mean_difference": -0.00367, "mean_absolute_difference_as_percent_of_the_mean_size": 2.7, "mean_absolute_difference_in_changes_between_members_as_percent_of_their_mean_size": 5.1}, "RPBE against r²SCAN": {"on_each_member's_sign": {"agree": 3, "disagree": 0}, "on_each_pair's_order": {"agree": 3, "disagree": 0}, "mean_difference": -0.0383, "mean_absolute_difference_as_percent_of_the_mean_size": 9.9, "mean_absolute_difference_in_changes_between_members_as_percent_of_their_mean_size": 13.5}}}, {"quantity": "the binding energy of the closest form calculated (r²SCAN's lowest of any within 0.15 Å of the least distance), positive where the two attract, in eV", "methods_and_checks": ["Plane-wave PAW DFT in VASP 6.6.1, at 0 K and with no zero-point energy, in one periodic supercell of the ideal crystal. The learned potential PET-MAD proposed starts, and r²SCAN relaxed them. PBEsol and RPBE are single points on those structures, scaled to each one's own volume, and might themselves prefer others. All three share r²SCAN's corrections for a denser k-mesh and for elastic images. Against five measured pairs of substitutional metals in Cu and Ag, r²SCAN's mean error is 0.03 eV (29%), and it missed our mark on their differences, so close members may be out of order. It binds six measured pairs with interstitial guests in Nb and Ta 8 to 80% too weakly, which met our mark for two interstitials, and missed it for an interstitial with a substitutional guest. Compounds haven't been checked. In three tests in Al and Cu, a larger cell moved r²SCAN's values by 0.001 to 0.08 eV (2 to 60%)."], "members": [{"member": "Cu, with Ru (in place of Cu) and C (between the sites)", "note": "r²SCAN's are 1.84 Å apart. Its own record lists doubts.", "r²SCAN": 1.031, "PBEsol": 1.007, "RPBE": 1.059}, {"member": "CuAl₂, with Ru (in place of Cu) and C (between the sites)", "note": "r²SCAN's are 2.39 Å apart. Its own record lists doubts.", "r²SCAN": 0.21, "PBEsol": 0.228, "RPBE": 0.127}, {"member": "Mo, with Ru (in place of Mo) and C (between the sites)", "note": "r²SCAN's are 1.92 Å apart. Its own record lists doubts.", "r²SCAN": 0.482, "PBEsol": 0.477, "RPBE": 0.422}], "agreement": {"margin": 0.02, "all methods": {"on_each_member's_sign": {"agree": 3, "disagree": 0}, "on_each_pair's_order": {"agree": 3, "disagree": 0}}, "PBEsol against r²SCAN": {"on_each_member's_sign": {"agree": 3, "disagree": 0}, "on_each_pair's_order": {"agree": 3, "disagree": 0}, "mean_difference": -0.00367, "mean_absolute_difference_as_percent_of_the_mean_size": 2.7, "mean_absolute_difference_in_changes_between_members_as_percent_of_their_mean_size": 5.1}, "RPBE against r²SCAN": {"on_each_member's_sign": {"agree": 3, "disagree": 0}, "on_each_pair's_order": {"agree": 3, "disagree": 0}, "mean_difference": -0.0383, "mean_absolute_difference_as_percent_of_the_mean_size": 9.9, "mean_absolute_difference_in_changes_between_members_as_percent_of_their_mean_size": 13.5}}}]}